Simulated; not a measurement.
{"formula": "Ti2Pd2GaSb", "space_group": "I-42d", "property": "effective masses", "method": {"name": "r²SCAN without spin–orbit coupling or phonons, as the bare bands' conductivity masses, averaged over each edge's carriers at 300 K", "program": "The DFT code and BoltzTraP2 26.3.1", "known_error": "In our tests against HSE06 with spin–orbit coupling, r²SCAN's mean masses were 8% off for the electrons of 12 semiconductors and 13% off for the holes of nine, which were mostly too light."}, "notes": ["A carrier's mass is the harmonic mean over directions.", "The distance to the next band is the least at one k-point, among the states within 0.1 eV of the edge.", "Spin–orbit coupling splits a degenerate valence top, and can make the holes' density-of-states mass lighter.", "The remaining notes are on the crystal's structure and ground state.", "In an intermetallic compound, boride, carbide or silicide of a transition metal, the gap in r²SCAN can be too wide as well as too narrow."], "values": {"electron_mass_mₑ": 1.2, "electron_masses_by_direction_mₑ": {"in the ab plane": 1.1, "along c": 1.3}, "electron_density_of_states_mass_mₑ": 1.6, "effective_density_of_conduction_states_at_300_K_per_cm3": 4.9e+19, "conduction_bottom_at": "Γ", "distance_to_the_next_conduction_band_eV": 0.0, "hole_mass_mₑ": 1.5, "hole_masses_by_direction_mₑ": {"in the ab plane": 1.5, "along c": 1.5}, "hole_density_of_states_mass_mₑ": 5.3, "effective_density_of_valence_states_at_300_K_per_cm3": 3.1e+20, "valence_top_at": "Γ", "distance_to_the_next_valence_band_eV": 0.0}, "structure": {"cell": {"a": 6.068, "c": 12.092}, "sites": [["Ti", "8c", 0, 0, 0.2438], ["Pd", "8d", 0.242, 0.25, 0.125], ["Ga", "4a", 0, 0, 0], ["Sb", "4b", 0, 0, 0.5]], "relaxed_in": "r²SCAN", "starting_structure": "a calculated one from the Open Quantum Materials Database"}, "ground_state": {"method": "r²SCAN", "program": "dft", "energy_above_hull_meV_per_atom": 8, "magnetic_order": "none"}, "notes_on_the_results": {"notes": ["Three bands meet at the valence top, to within 5 meV."]}, "run_times": {"this_property": ["r²SCAN single point with band energies, 2 runs (12 atoms, 5×5×5 k-mesh): 16 s (bands at 1 k-point) and 25 s (bands at 30 k-points) on 4 vCPUs (AMD EPYC).", "r²SCAN single point with band energies, 5 runs (12 atoms, 5×5×5 k-mesh): from 19 s (bands at 253 k-points) to 30 s (bands at 320 k-points) on 16 vCPUs (AMD EPYC), summing to 1.9 min.", "BoltzTraP2, band interpolation and Boltzmann transport (12 atoms, 10 bands, 684 irreducible k-points): 20 s on 4 vCPUs (AMD EPYC).", "Together these used 34 vCPU-minutes."]}}